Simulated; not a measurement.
{"formula": "Na2Sn(OH)6", "space_group": "R-3", "property": "band gap", "method": {"name": "HSE06, without phonons or spin–orbit coupling, but for the values that name the coupling", "program": "dft", "known_error": "In our tests on crystals other than halides to which it gave 4 to 6 eV, HSE06 missed 14 measured band gaps by 0.4 eV on average, nearly always too narrow, and 28 edges of absorption by as much, either way."}, "notes": ["The change that spin–orbit coupling makes to the gap is from HSE06 made self-consistent with it.", "Coordinates of k are in the reciprocal axes of the conventional cell.", "The remaining notes are on the crystal's structure and ground state.", "A real form can lie above another if it is made at high pressure or temperature. DFT can also misrank two forms, as r²SCAN puts rutile above anatase, and hcp Co above bcc."], "caution": "The crystal's structure or ground state is in some doubt; see the notes after the results.", "structure": {"cell": {"a": 5.875, "c": 13.922}, "sites": [["Na", "6c", 0, 0, 0.333], ["Sn", "3a", 0, 0, 0], ["O", "18f", 0.0373, 0.3724, 0.7479], ["H", "18f", 0.0937, 0.7057, 0.519]], "relaxed_in": "r²SCAN+rVV10", "starting_structure": "a calculated one from the Materials Project"}, "values": {"band_gap_eV": 5.45, "gap_type": "indirect", "valence_top_at": "zone-boundary point k = (0, 0.5, 1)", "conduction_bottom_at": "Γ", "least_direct_gap_eV": 5.62, "least_direct_gap_at": "Γ", "band_gap_with_spin_orbit_eV": 5.45, "least_direct_gap_with_spin_orbit_eV": 5.6}, "ground_state": {"method": "r²SCAN+rVV10", "program": "dft", "energy_above_hull_meV_per_atom": 8, "band_gap_eV": 4.19, "band_gap_with_spin_orbit_eV": 4.19, "magnetic_order": "none"}, "notes_on_the_results": {"notes": ["The remaining notes are on the crystal's structure and ground state.", "The crystal's relaxation moved far from the starting structure.", "The crystal lies 8 meV per atom above another structure of this formula, one from OQMD in space group P-3."]}, "run_times": {"this_property": ["HSE06 single point with band energies, 2 runs (15 atoms): 6 s (3×3×3 k-mesh, bands at 1 k-point) and 13 s (50 k-points, bands at 2 k-points) on 16 vCPUs (AMD EPYC).", "HSE06+SOC single point with band energies (15 atoms, 3×3×3 k-mesh, bands at 1 k-point): 28 s on 16 vCPUs (AMD EPYC).", "Together these used 13 vCPU-minutes."]}}